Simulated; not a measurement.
{"formula": "Tl2UPu2S6", "space_group": "C2/m", "property": "refractive index and optical absorption", "method": {"name": "r²SCAN+rVV10 by independent particles, moved to HSE06's gap, without excitons, local fields, phonons or spin–orbit coupling", "program": "dft", "known_error": "We have no test on magnets, and in our tests on 54 other crystals with direct gaps over 1.2 eV, it missed the refractive index measured below the gap by 3% on average."}, "notes": ["Spin–orbit coupling, which is left out, splits a partly filled f shell, and may change the gap and this spectrum markedly.", "The onsets share the error of HSE06's gap. We have no test on such magnets, and in our tests on four magnetic dioxides of actinides HSE06 missed the measured gap by 0.3 eV on average.", "Coordinates of k are in the reciprocal axes of the conventional cell.", "The remaining notes are on the crystal's structure and ground state.", "A partly filled 5f shell has several states in r²SCAN, and a calculation can end in one that is up to 0.1 eV per atom above the lowest, with another gap and another ranking of the magnetic orders.", "The ground state's moments on uranium and plutonium are the spins alone, without the orbital moments that spin–orbit coupling brings. The real moments on uranium and plutonium, and their order, may be quite different, or they may vanish.", "r²SCAN puts the filled 5f levels of uranium and plutonium too high and the empty ones too low, so the real gap may be much wider than r²SCAN's.", "r²SCAN+rVV10 can choose the wrong magnetic order, or give one to a crystal that really has none."], "caution": "The crystal's structure or ground state is in some doubt; see the notes after the results.", "structure": {"cell": {"a": 7.074, "b": 12.232, "c": 7.709, "beta": 108}, "sites": [["Tl", "4g", 0, 0.1699, 0], ["U", "2c", 0, 0, 0.5], ["Pu", "4h", 0, 0.3353, 0.5], ["S", "4i", 0.2572, 0, 0.2992], ["S", "8j", 0.2278, 0.1627, 0.6957]], "relaxed_in": "r²SCAN+rVV10", "starting_structure": "a calculated one from the Alexandria database"}, "values": {"refractive_index_at_long_wavelengths": 2.55, "electronic_permittivity": 6.51, "refractive_index_at_589_nm": 3.36, "refractive_index_at_589_nm_by_polarisation": {"perpendicular to the ab plane": 2.46, "along b": 3.41, "along a": 4.02}, "birefringence_at_long_wavelengths": 0.398, "birefringence_at_589_nm": 1.56, "abbe_number": null, "onset_of_direct_absorption_at_1_per_μm_eV": 2.07, "onset_above_band_gap_eV": 0.0, "onset_of_direct_absorption_at_10_per_μm_eV": 2.13, "efficiency_of_an_ideal_solar_cell_0.5_μm_thick_by_direct_absorption_percent": 21.3}, "ground_state": {"method": "r²SCAN+rVV10", "program": "dft", "energy_above_hull_meV_per_atom": 56, "magnetic_order": "ferromagnetic"}, "notes_on_the_results": {"notes": ["Every transition is moved up by 1.71 eV, which makes the least direct gap 2.07 eV, as in HSE06. That is also its band gap, to within 0.02 eV.", "The transition across r²SCAN+rVV10's least direct gap, at a point near k = (0.34, 0.92, −0.22), is weak: its Kane energy 2|p|²/m is 0.02 eV, as a mean over polarisations. No transition at that point up to 3.0 eV higher has a mean Kane energy of 1 eV. But absorption is strong just above that gap, so the transition across the least direct gap doesn't describe the edge.", "Some polarisation reaches 1 per μm at 2.07 eV, and at 2.27 eV all of them do, a spread of 0.20 eV. The first polarisation lies at 5° from a and the last perpendicular to the ab plane, 86° apart.", "Up to 9 eV, the mean ε₂, smoothed by 0.1 eV, has peaks of 4.1 at 2.7 eV and 9.9 at 7.2 eV.", "Light of 589 nm lies above the direct gap, so the index there is the real part of a complex one, which we haven't tested and which can change fast with the wavelength. The mean index doesn't rise from 656 nm to 486, where it is 2.89 and 2.85, so it has no Abbe number.", "Sunlight (AM1.5G) offers 13.2 mA/cm² above the band gap of 2.06 eV, of which a film 500 nm thick on a mirror, with no reflection at its front, absorbs 13.1. With only the radiative loss of a perfect absorber with that gap, a film's efficiency would be 21.3%. That is as uncertain as the absorption near the edge.", "The shift exceeds the gap that it corrects, so the strength of the absorption near the edge is uncertain. Where that absorption is strong, the index is uncertain too, even at long wavelengths. In a magnet one shift for all transitions is crude, and those within an ion's own shell, which colour many such crystals, are missing. With Tl, uranium and Pu, spin–orbit coupling could lower the edge by anything from almost nothing to about 1.2 eV, and no value from this spectrum is corrected for that. If p, d or f levels of Tl, uranium and Pu form a band edge, spin–orbit coupling mixes them, which can brighten a weak or forbidden transition, though not one that parity forbids, and can shrink the spread between polarisations. r²SCAN+rVV10 misplaces the f levels of uranium and Pu, so the transitions from or to them are unreliable.", "The remaining notes are on the crystal's structure and ground state.", "The gap depends on the magnetic order: on the k-points of the final runs in r²SCAN+rVV10, an order with opposed spins at +1.5 meV per U or Pu atom has a gap about 0.5 eV wider than the given order's."]}, "run_times": {"this_property": ["HSE06 single point with band energies, 2 runs (11 atoms, 3×3×3 k-mesh, bands at 8 k-points, spin-polarised): 18 to 27 min each on 16 vCPUs.", "PBEsol+U single point, 2 runs (11 atoms, 8 k-points, spin-polarised): 22 to 88 s each on 4 vCPUs (Intel Xeon).", "PBEsol+U search for the lowest filling of the orbitals (11 atoms, 8 k-points, spin-polarised, light settings): 4.1 min on 4 vCPUs (Intel Xeon).", "r²SCAN+rVV10 single point with independent-particle optics, 2 runs (11 atoms, 135 k-points, spin-polarised): 3.6 min (1 k-point for the optics, 51 empty bands) and 6.2 min (93 empty bands, k·p interpolation between the k-points) on 16 vCPUs.", "Together these used 15 vCPU-hours."]}}